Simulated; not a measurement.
{"formula": "Cs3Eu2I2Br5", "space_group": "I4/mmm", "property": "refractive index and optical absorption", "method": {"name": "r²SCAN+rVV10 by independent particles, moved to HSE06's gap, without excitons, local fields, phonons or spin–orbit coupling", "program": "dft", "known_error": "We have no test on magnets, and in our tests on 54 other crystals with direct gaps over 1.2 eV, it missed the refractive index measured below the gap by 3% on average."}, "notes": ["Spin–orbit coupling, which is left out, narrows the band gap by an estimated 0.31 eV, and may move the onsets by as much. A solar cell's efficiency could be far from this one.", "The onsets share the error of HSE06's gap. In our tests on three rock-salt chalcogenides of divalent europium, HSE06's gap was 1 to 1.5 eV narrower than the measured one, and we have no test on its other compounds.", "The remaining notes are on the crystal's structure and ground state.", "r²SCAN can make the volume of a compound of divalent Eu 5% too small.", "r²SCAN puts europium's filled 4f states too high, so the real gap may be much wider than r²SCAN's.", "With spin–orbit coupling a gap in r²SCAN+rVV10 is usually too narrow, so it needn't be nearer the real one than the gap without.", "r²SCAN+rVV10 can choose the wrong magnetic order, or give one to a crystal that really has none."], "caution": "Some of these results are doubtful; see the notes after them.", "structure": {"cell": {"a": 5.844, "c": 30.574}, "sites": [["Cs", "2a", 0, 0, 0], ["Cs", "4e", 0, 0, 0.1756], ["Eu", "4e", 0, 0, 0.4032], ["I", "4e", 0, 0, 0.2994], ["Br", "2b", 0, 0, 0.5], ["Br", "8g", 0, 0.5, 0.0916]], "relaxed_in": "r²SCAN+rVV10", "starting_structure": "a guess, made by putting other elements into another crystal's structure, and relaxing or resizing it with learned potentials"}, "values": {"refractive_index_at_long_wavelengths": 1.7, "electronic_permittivity": 2.89, "refractive_index_at_589_nm": 1.74, "birefringence_at_long_wavelengths": 0.006, "birefringence_at_589_nm": 0.003, "abbe_number": 23, "onset_of_direct_absorption_at_1_per_μm_eV": 3.23, "onset_above_band_gap_eV": 0.06, "onset_of_direct_absorption_at_10_per_μm_eV": 3.68, "direct_absorption_at_589_nm_per_μm": 0, "efficiency_of_an_ideal_solar_cell_0.5_μm_thick_by_direct_absorption_percent": 2.6}, "ground_state": {"method": "r²SCAN+rVV10", "program": "dft", "energy_above_hull_meV_per_atom": 30, "magnetic_order": "ferromagnetic", "kind_of_order_is_decided_in_this_method": false}, "notes_on_the_results": {"notes": ["Every transition is moved up by 2.00 eV, which makes the least direct gap 3.17 eV, as in HSE06. That is also its band gap.", "The transition across r²SCAN+rVV10's least direct gap, at Γ, is weak: its Kane energy 2|p|²/m is 0.17 eV, as a mean over polarisations (0.25 across c and 0.00 along c). That is summed over the 5 transitions within about 0.03 eV of the lowest. The first transition at that point whose mean Kane energy is 1 eV or more lies 2.03 eV higher.", "Some polarisation reaches 1 per μm at 3.18 eV, and at 3.47 eV all of them do, a spread of 0.28 eV. By axis, it is first reached at 3.18 eV across c and 3.47 eV along c.", "Up to 10 eV, the mean ε₂, smoothed by 0.1 eV, has peaks of 0.78 at 3.7 eV, 0.56 at 4.2 eV, 0.36 at 5.4 eV and 4.4 at 9.1 eV.", "Sunlight (AM1.5G) offers 1.1 mA/cm² above the band gap of 3.17 eV, of which a film 500 nm thick on a mirror, with no reflection at its front, absorbs 1.0. With only the radiative loss of a perfect absorber with that gap, a film's efficiency would be 2.6%. That is as uncertain as the absorption near the edge.", "The shift exceeds the gap that it corrects, so the strength of the absorption near the edge is uncertain. Where that absorption is strong, the index is uncertain too, even at long wavelengths. In a magnet one shift for all transitions is crude, and those within an ion's own shell, which colour many such crystals, are missing. If p, d or f levels of I form a band edge, spin–orbit coupling mixes them, which can brighten a weak or forbidden transition, though not one that parity forbids, and can shrink the spread between polarisations. r²SCAN+rVV10 misplaces the f levels of Eu, so the transitions from or to them are unreliable.", "The remaining notes are on the crystal's structure and ground state.", "The magnetic order is undecided, since the lowest states are too close to rank with confidence."]}, "run_times": {"this_property": ["HSE06 single point with band energies (12 atoms, 25 k-points, bands at 4 k-points, spin-polarised): 31 s on 16 vCPUs (Intel Xeon).", "r²SCAN+rVV10 single point with independent-particle optics (12 atoms, 100 k-points, 50-point k-mesh for the optics, 182 bands, k·p interpolation between the k-points, spin-polarised): 51 s on 16 vCPUs (Intel Xeon).", "r²SCAN+rVV10 single point with independent-particle optics (12 atoms, 100 k-points, 1 k-point for the optics, 47 empty bands, spin-polarised): 44 s on 16 vCPUs (Intel Xeon).", "Together these used 34 vCPU-minutes."]}}